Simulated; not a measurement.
{"formula": "MoTe2O7", "space_group": "P2_1/c", "property": "lattice thermal conductivity", "of": {"temperature_K": 300}, "method": {"name": "the phonons' Boltzmann equation with three-phonon, four-phonon and isotope scattering, and wave-like tunnelling between branches, on forces from r²SCAN", "program": "The DFT code, phono3py 4.13 and FourPhonon 1.3, with our own scripts for the force constants", "known_error": "In our test of r²SCAN near 300 K on 44 crystals that are bonded in three dimensions, it lay typically 13% above single crystals' measured values and 50% above polycrystals', and one in ten was off by a factor of 2."}, "notes": ["The conductivity is a mean over directions, for the perfect lattice as it is at 0 K, whether or not that survives to this temperature.", "The force constants were fitted to the forces in 70 randomly displaced supercells, with Born charges found by perturbation theory with r²SCAN.", "The strongest bonds set the cubic forces' share, which says little of a loosely held atom.", "The carriers' medians are weighted by the heat that each mode carries, and that of the free path needn't be the product of the other two. These medians follow whichever modes still carry the heat, so more scattering can raise them.", "Branches are counted from the lowest at each wavevector.", "The phonons' mesh has 135 wavevectors, and a listed mode's share of the heat is that of all its equivalent wavevectors together. The modes nearest Γ also stand for the longer waves that the mesh misses, so their shares, and those of the lowest frequencies, depend on the mesh.", "Tunnelling between branches is in the conductivity, and is left out of the shares of the heat and of the medians.", "An element's sites are numbered in the order in which the structure lists them.", "Wavevectors q are in the reciprocal axes of the conventional cell.", "The values leave out spin–orbit coupling.", "The remaining notes are on the crystal's structure and ground state.", "In a wide-gap oxide of Ti, V, Nb, Ta, Mo or W, the gap in r²SCAN is typically 0 to 15% below the measured edge of absorption, by our tests."], "structure": {"cell": {"a": 4.32, "b": 8.768, "c": 15.916, "beta": 95.76}, "sites": [["Mo", "4e", 0.1236, 0.1348, 0.0679], ["Te", "4e", 0.1597, 0.5379, 0.7747], ["Te", "4e", 0.3007, 0.7008, 0.1096], ["O", "4e", 0.0302, 0.6053, 0.55], ["O", "4e", 0.0333, 0.1742, 0.5635], ["O", "4e", 0.0604, 0.1016, 0.1845], ["O", "4e", 0.0939, 0.1461, 0.356], ["O", "4e", 0.4212, 0.6579, 0.6945], ["O", "4e", 0.4267, 0.5256, 0.1898], ["O", "4e", 0.4808, 0.6267, 0.4322]], "relaxed_in": "r²SCAN", "starting_structure": "a measured one from the Crystallography Open Database"}, "values": {"conductivity_W_per_m_K": 1.5, "conductivity_by_axis_W_per_m_K": {"a": 1.6, "b": 1.3, "c": 1.7}, "principal_conductivities_W_per_m_K": [1.3, 1.5, 1.8], "isotopically_pure_conductivity_W_per_m_K": 1.5, "conductivity_in_100_nm_grains_W_per_m_K": 1.3, "conductivity_by_axis_within_one_100_nm_grain_W_per_m_K": {"a": 1.4, "b": 1.0, "c": 1.3}, "frequency_below_which_heat_is_carried_in_100_nm_grains_cm-1": {"50%": 46, "90%": 298}, "percent_of_heat_by_the_lowest_three_branches_in_100_nm_grains": 47, "lattice_thermal_diffusivity_mm2_per_s": 0.74, "isochoric_heat_capacity_MJ_per_m3_K": 2.08, "heat_carriers": {"median_free_path_nm": 18, "median_speed_km_per_s": 1.9, "median_lifetime_ps": 8.6, "percent_of_heat_capacity_that_carries_half_the_heat": 0.67}, "frequency_below_which_heat_is_carried_cm-1": {"50%": 35, "90%": 216}, "percent_of_heat_by_frequency_cm-1": {"0 to 50": 64, "50 to 100": 16, "100 to 150": 4, "150 to 200": 4, "200 to 250": 3, "250 to 300": 1, "300 to 350": 1, "350 to 400": 1, "400 to 450": 1, "over 450": 5}, "percent_of_heat_by_branch": {"1": 22, "2": 19, "3": 16, "4": 6, "5": 4, "6": 3, "7 to 120": 30}, "modes_that_carry_the_most_heat": [{"branch": 1, "at": "q = (0, 1/5, 1/3)", "equivalent_wavevectors": 4, "frequency_cm-1": 18, "speed_km_per_s": 2.1, "lifetime_ps": 44, "percent_of_heat": 5.2}, {"branch": 1, "at": "q = (0, 0, 1/3)", "equivalent_wavevectors": 2, "frequency_cm-1": 16, "speed_km_per_s": 2.2, "lifetime_ps": 58, "percent_of_heat": 4.3}, {"branch": 2, "at": "q = (0, 1/5, 1/3)", "equivalent_wavevectors": 4, "frequency_cm-1": 22, "speed_km_per_s": 2.0, "lifetime_ps": 31, "percent_of_heat": 3.5}, {"branch": 1, "at": "q = (0, 1/5, 0)", "equivalent_wavevectors": 2, "frequency_cm-1": 16, "speed_km_per_s": 1.9, "lifetime_ps": 55, "percent_of_heat": 3.3}, {"branch": 3, "at": "q = (0, 0, 1/3)", "equivalent_wavevectors": 2, "frequency_cm-1": 27, "speed_km_per_s": 3.1, "lifetime_ps": 22, "percent_of_heat": 3.1}, {"branch": 2, "at": "q = (0, 1/5, 0)", "equivalent_wavevectors": 2, "frequency_cm-1": 20, "speed_km_per_s": 2.4, "lifetime_ps": 33, "percent_of_heat": 3.1}, {"branch": 2, "at": "q = (0, 0, 1/3)", "equivalent_wavevectors": 2, "frequency_cm-1": 19, "speed_km_per_s": 2.5, "lifetime_ps": 30, "percent_of_heat": 2.7}, {"branch": 3, "at": "q = (0, 1/5, 0)", "equivalent_wavevectors": 2, "frequency_cm-1": 21, "speed_km_per_s": 2.5, "lifetime_ps": 26, "percent_of_heat": 2.6}], "heat_capacity_weighted_anharmonic_linewidth_percent_of_frequency": 3.0, "cubic_forces_at_classical_thermal_displacements_percent_of_harmonic": 14, "four_phonon_percent_of_heat_carrying_phonons_scattering": 12, "tunnelling_percent_of_conductivity": 24}, "ground_state": {"method": "r²SCAN", "program": "dft", "energy_above_hull_meV_per_atom": 0, "magnetic_order": "none"}, "notes_on_the_results": {"notes": ["The direction of the lowest principal value lies along b.", "The conductivity would be 13% higher without four-phonon scattering, and 1% higher in the relaxation-time approximation.", "Our own correction for the longest sound waves, which phono3py's mesh samples poorly, gives 13% of the conductivity.", "The grains' walls are taken to scatter every phonon. The conductivity in grains includes 0.38 W/(m K) of tunnelling, which was calculated again with the walls' scattering added to the modes' widths. The values by axis within one grain include tunnelling.", "Tunnelling isn't calculated again for the mean values without four-phonon scattering and with one isotope of each element, but is held at 0.37 W/(m K).", "By the fitted force constants, the lowest optical mode at Γ is 40 cm⁻¹, moving the atoms mostly along a, with 81% of its kinetic energy on Te (43% on Te1 and 38% on Te2) and 18% on O; and the lowest mode of the waves that double the cell, at q = (0, 0, 1/2), is 23 cm⁻¹, with 61% of its kinetic energy on Te (31% on Te2 and 31% on Te1), 23% on O and 16% on Mo. Under 40 cm⁻¹ the fit can be off by tens of cm⁻¹, and can hide a weak instability. A mode can be low because its atoms are heavy, so these shares needn't show which atom is held most loosely.", "A separate calculation of its harmonic spectrum, by frozen waves, found no imaginary mode at its own wavevectors."]}, "run_times": {"this_property": ["Drawing of randomly displaced supercells: 5 s on 4 vCPUs (Intel Xeon).", "r²SCAN single point, 74 runs: from 9 s (120 atoms, 2 k-points) to 62 s (200 atoms, 2 k-points) on 16 vCPUs, summing to 30 min.", "r²SCAN DFPT permittivity and Born charges with their ground state (40 atoms, 16 k-points, further k-points of its own for the field's response): 77 s on 16 vCPUs (Intel Xeon).", "phono3py and FourPhonon, phonon Boltzmann transport with three-phonon scattering and randomly sampled four-phonon processes, after a fit of force constants to given forces (40 atoms, 135 three-phonon q-points): 20 min on 16 vCPUs (AMD EPYC).", "Together these used 13 vCPU-hours."]}}